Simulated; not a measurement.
{"formula": "K2TlInI4", "space_group": "P2/m", "property": "refractive index and optical absorption", "method": {"name": "r²SCAN+rVV10 by independent particles, moved to HSE06's gap, without excitons, local fields, phonons or spin–orbit coupling", "program": "dft", "known_error": "In our tests on 54 crystals with direct gaps over 1.2 eV, it missed the refractive index measured below the gap by 3% on average, while Abbe numbers were about a quarter too high, and absorption near the edge was often only half the measured."}, "notes": ["If p, d or f levels of Tl and I form a band edge, spin–orbit coupling mixes them, which can shrink the spread between polarisations.", "The onsets share the error of HSE06's gap. In our tests on ten halides of Tl or Pb, HSE06 without spin–orbit coupling missed the measured gap by 0.3 eV on average, either way.", "In our tests on five halides of Tl or Pb, HSE06's gap with the coupling was 0.4 to 1.0 eV narrower than the measured one.", "Coordinates of k are in the reciprocal axes of the conventional cell.", "The remaining notes are on the crystal's structure and ground state.", "Without spin–orbit coupling, the gap in r²SCAN+rVV10 of a halide of Tl or Pb is typically about 10% too narrow.", "With spin–orbit coupling a gap in r²SCAN+rVV10 is usually too narrow, so it needn't be nearer the real one than the gap without."], "caution": "Some of these results are doubtful; see the notes after them.", "values": {"refractive_index_at_long_wavelengths": 2.05, "electronic_permittivity": 4.2, "refractive_index_at_589_nm": 2.15, "birefringence_at_long_wavelengths": 0.001, "birefringence_at_589_nm": 0.002, "abbe_number": 14, "onset_of_direct_absorption_at_1_per_μm_eV": 3.48, "onset_above_band_gap_eV": 0.21, "onset_of_direct_absorption_at_10_per_μm_eV": 4.02, "direct_absorption_at_589_nm_per_μm": 0, "efficiency_of_an_ideal_solar_cell_0.5_μm_thick_by_direct_absorption_percent": 1.5}, "structure": {"cell": {"a": 8.519, "b": 4.92, "c": 8.602, "beta": 109.29}, "sites": [["K", "1a", 0, 0, 0], ["K", "1e", 0.5, 0.5, 0], ["Tl", "1f", 0, 0.5, 0.5], ["In", "1g", 0.5, 0, 0.5], ["I", "2m", 0.2512, 0, 0.7507], ["I", "2n", 0.2509, 0.5, 0.2499]], "relaxed_in": "r²SCAN+rVV10", "starting_structure": "a calculated one from the Alexandria database"}, "ground_state": {"method": "r²SCAN+rVV10", "program": "dft", "energy_above_hull_meV_per_atom": 29, "magnetic_order": "none"}, "notes_on_the_results": {"notes": ["Every transition is moved up by 0.40 eV, which makes the least direct gap 3.28 eV, as in HSE06. That is also its band gap.", "The transition across r²SCAN+rVV10's least direct gap, at the zone-boundary point k = (0, 0, 0.5), is allowed: its Kane energy 2|p|²/m is 1.01 eV, as a mean over polarisations.", "Some polarisation reaches 1 per μm at 3.31 eV, and at 3.76 eV all of them do, a spread of 0.46 eV. The first polarisation lies perpendicular to the ab plane and the last along b, 90° apart.", "Up to 10 eV, the mean ε₂, smoothed by 0.1 eV, has peaks of 8.3 at 5.1 eV, 9.1 at 5.6 eV and 8.3 at 6.3 eV.", "Spin–orbit coupling, which is left out, narrows the least direct gap by 0.21 eV, and may move the onsets by as much."]}, "run_times": {"this_property": ["HSE06 single point with band energies (8 atoms, 45 k-points, bands at 9 k-points): 17 s on 16 vCPUs (AMD EPYC).", "r²SCAN+rVV10 single point with independent-particle optics (8 atoms, 54 k-points, 113 bands, k·p interpolation between the k-points): 52 s on 4 vCPUs (AMD EPYC).", "r²SCAN+rVV10 single point with independent-particle optics (8 atoms, 54 k-points, 1 k-point for the optics, 22 empty bands): 25 s on 4 vCPUs (AMD EPYC).", "Together these used 9.7 vCPU-minutes."]}}